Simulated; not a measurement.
{"formula": "TiSi2O6", "space_group": "C2/c", "property": "phonon spectrum", "method": {"name": "harmonic phonons by finite displacements in r²SCAN", "program": "The DFT code for the forces and phonopy 4.13 for the interpolation, with our own scripts for the force constants and sums", "known_error": "In our tests of r²SCAN on insulators without moments, the highest optical frequency at Γ, without any longitudinal shift, was typically 1.3% from the measured one (91 crystals) and the entropy at 298 K 1.2% (62), with nine in ten within about 6 and 4%, but one soft polar mode was 30% too low."}, "notes": ["The force constants are from frozen waves at 6 distinct wavevectors, on a superlattice that is at least 10 Å across.", "The LO–TO splitting is from Born charges and ε∞ found by perturbation theory with r²SCAN.", "The optical frequencies at Γ are without the shift of the longitudinal modes.", "The sums over the modes are given whether or not the crystal survives to each temperature, and leave out anharmonicity and thermal expansion.", "An instability between the calculated wavevectors could be missed, as could a weak one to a uniform strain.", "The Debye temperature is that of a Debye spectrum with the same mean frequency, and can lie far from the usual one, which rests on the sound waves.", "The dispersion's lines are in the reciprocal axes of the conventional cell, and run from Γ up to the wave that doubles the primitive cell. A point with * is interpolated, which is least sure for the lowest branches, and can make a real mode imaginary. At ζ = 0 the longitudinal modes have their shift for that direction.", "Wavevectors q are in the reciprocal axes of the conventional cell.", "The remaining notes are on the crystal's structure and ground state.", "In a wide-gap oxide of Ti, V, Nb, Ta, Mo or W, the gap in r²SCAN is typically 0 to 15% below the measured edge of absorption, by our tests."], "values": {"has_imaginary_modes": false, "highest_frequency_cm-1": 1197, "optical_frequencies_at_gamma_cm-1": [113, 119, 126, 178, 189, 210, 223, 234, 254, 254, 261, 268, 276, 295, 304, 304, 345, 354, 355, 355, 383, 385, 391, 405, 411, 449, 465, 488, 497, 521, 533, 579, 606, 623, 644, 656, 704, 818, 821, 822, 830, 858, 888, 909, 958, 977, 1039, 1086, 1090, 1127, 1133], "highest_longitudinal_frequency_at_gamma_cm-1": 1197, "frequencies_at_zone_boundary_cm-1": {"q = (1/2, 1/2, 1/2)": [61, 117, 120, 146, 155, 186, 204, 209, 229, 237, 241, 244, 272, 283, 291, 294, 297, 304, 321, 332, 341, 354, 360, 374, 377, 396, 431, 440, 455, 465, 500, 505, 538, 554, 574, 600, 603, 615, 724, 729, 745, 751, 830, 831, 882, 896, 924, 927, 1001, 1029, 1140, 1142, 1160, 1167], "q = (1, 0, 0)": [66, 72, 124, 136, 140, 156, 171, 175, 179, 225, 242, 247, 265, 279, 295, 301, 306, 321, 336, 347, 354, 367, 370, 376, 401, 409, 422, 431, 432, 459, 491, 491, 538, 545, 549, 562, 577, 647, 714, 715, 813, 823, 827, 845, 852, 906, 973, 978, 983, 1086, 1090, 1127, 1134, 1147], "q = (1/2, 1/2, 0)": [83, 94, 102, 118, 132, 148, 153, 192, 194, 205, 213, 255, 266, 274, 281, 292, 293, 320, 320, 338, 363, 375, 376, 377, 391, 392, 412, 418, 439, 469, 486, 496, 532, 552, 562, 600, 604, 639, 686, 715, 812, 823, 833, 853, 888, 890, 908, 964, 1035, 1086, 1090, 1091, 1134, 1165], "q = (1, 0, 1/2)": [115, 115, 152, 152, 171, 171, 203, 203, 225, 225, 253, 253, 285, 285, 287, 287, 306, 306, 326, 326, 354, 354, 384, 384, 393, 393, 432, 432, 460, 460, 518, 518, 546, 546, 568, 568, 591, 591, 708, 708, 760, 760, 848, 848, 883, 883, 927, 927, 1031, 1031, 1145, 1145, 1157, 1157], "q = (0, 0, 1/2)": [117, 117, 149, 149, 151, 151, 191, 191, 206, 206, 250, 250, 272, 272, 282, 282, 319, 319, 323, 323, 330, 330, 350, 350, 398, 398, 431, 431, 469, 469, 490, 490, 541, 541, 611, 611, 618, 618, 727, 727, 742, 742, 850, 850, 876, 876, 923, 923, 995, 995, 1135, 1135, 1173, 1173]}, "dispersion_cm-1": {"(ζ, 0, 0)": {"ζ = 0": [0, 0, 0, 113, 119, 126, 178, 189, 210, 223, 234, 254, 257, 261, 268, 276, 304, 304, 328, 345, 355, 355, 374, 383, 385, 391, 405, 435, 450, 465, 488, 497, 521, 533, 579, 606, 623, 646, 686, 704, 818, 822, 830, 858, 888, 909, 933, 977, 1039, 1073, 1087, 1090, 1127, 1133], "ζ = 1/2*": [67, 70, 100, 120, 126, 135, 162, 173, 193, 217, 238, 246, 251, 281, 288, 291, 295, 323, 339, 349, 354, 363, 369, 383, 384, 394, 408, 438, 442, 463, 487, 497, 533, 537, 574, 579, 610, 628, 695, 722, 809, 824, 833, 853, 868, 903, 951, 982, 1009, 1086, 1090, 1110, 1126, 1143], "ζ = 1": [66, 72, 124, 136, 140, 156, 171, 175, 179, 225, 242, 247, 265, 279, 295, 301, 306, 321, 336, 347, 354, 367, 370, 376, 401, 409, 422, 431, 432, 459, 491, 491, 538, 545, 549, 562, 577, 647, 714, 715, 813, 823, 827, 845, 852, 906, 973, 978, 983, 1086, 1090, 1127, 1134, 1147]}, "(0, ζ, 0)": {"ζ = 0": [0, 0, 0, 113, 119, 126, 178, 189, 210, 229, 234, 254, 254, 261, 268, 276, 295, 304, 305, 345, 355, 355, 355, 383, 385, 391, 411, 445, 449, 488, 494, 497, 528, 533, 606, 623, 637, 644, 656, 704, 818, 821, 822, 832, 858, 888, 909, 958, 1039, 1079, 1086, 1090, 1133, 1197], "ζ = 1/2*": [53, 97, 117, 119, 137, 145, 170, 179, 207, 213, 218, 249, 266, 274, 281, 286, 292, 302, 326, 343, 355, 371, 380, 383, 384, 399, 408, 426, 455, 458, 488, 503, 529, 540, 571, 586, 611, 648, 696, 709, 818, 822, 828, 829, 856, 913, 917, 966, 1022, 1086, 1090, 1094, 1132, 1180], "ζ = 1": [66, 72, 124, 136, 140, 156, 171, 175, 179, 225, 242, 247, 265, 279, 295, 301, 306, 321, 336, 347, 354, 367, 370, 376, 401, 409, 422, 431, 432, 459, 491, 491, 538, 545, 549, 562, 577, 647, 714, 715, 813, 823, 827, 845, 852, 906, 973, 978, 983, 1086, 1090, 1127, 1134, 1147]}, "(0, 0, ζ)": {"ζ = 0": [0, 0, 0, 113, 119, 126, 178, 189, 210, 223, 234, 254, 258, 261, 268, 276, 303, 304, 304, 345, 355, 355, 355, 383, 385, 391, 405, 413, 465, 488, 497, 521, 533, 579, 581, 606, 623, 651, 658, 704, 818, 822, 830, 850, 858, 888, 909, 959, 977, 1039, 1090, 1127, 1133, 1191], "ζ = 1/4*": [69, 74, 108, 137, 161, 163, 180, 195, 217, 220, 227, 235, 263, 266, 276, 284, 285, 296, 315, 338, 342, 353, 354, 374, 396, 397, 401, 434, 446, 490, 501, 517, 526, 563, 589, 615, 616, 636, 682, 705, 778, 799, 846, 850, 864, 887, 913, 944, 980, 1023, 1110, 1137, 1145, 1188], "ζ = 1/2": [117, 117, 149, 149, 151, 151, 191, 191, 206, 206, 250, 250, 272, 272, 282, 282, 319, 319, 323, 323, 330, 330, 350, 350, 398, 398, 431, 431, 469, 469, 490, 490, 541, 541, 611, 611, 618, 618, 727, 727, 742, 742, 850, 850, 876, 876, 923, 923, 995, 995, 1135, 1135, 1173, 1173]}}, "density_of_states": {"bin_width_cm-1": 100, "percent_of_modes": [2, 12, 16, 17, 10, 9, 5, 5, 8, 5, 4, 7]}, "mean_frequency_cm-1": 515, "mean_frequency_by_element_cm-1": {"Ti": 338, "Si": 588, "O": 521}, "debye_temperature_of_the_mean_frequency_K": 989, "widest_gap_cm-1": 0, "zero_point_energy_meV_per_atom": 95.8, "vibrational_free_energy_meV_per_atom": {"50 K": 96, "100 K": 95, "200 K": 90, "298 K": 78, "600 K": 14, "1000 K": -122}, "vibrational_entropy_J_per_K_mol_atoms": {"50 K": 0.5, "100 K": 2.6, "200 K": 8.2, "298 K": 13.6, "600 K": 26.7, "1000 K": 38.3}, "isochoric_heat_capacity_J_per_K_mol_atoms": {"50 K": 1.4, "100 K": 5.0, "200 K": 11.5, "298 K": 15.6, "600 K": 21.4, "1000 K": 23.5}, "isochoric_specific_heat_at_298_K_J_per_g_K": 0.704, "mean_on_site_force_constant_N_per_m": {"Ti": 418, "Si": 731, "O": 349}, "rms_displacement_along_one_axis_at_298_K_Å": {"Ti": 0.064, "Si": 0.065, "O": 0.085}, "rms_displacement_along_one_axis_at_0_K_Å": {"Ti": 0.038, "Si": 0.041, "O": 0.056}, "rms_displacement_by_axis_at_298_K_Å": {"Ti": {"a": 0.064, "b": 0.062, "c": 0.067}, "Si": {"a": 0.063, "b": 0.072, "c": 0.061}, "O": {"a": 0.08, "b": 0.093, "c": 0.084}}}, "structure": {"cell": {"a": 9.615, "b": 8.729, "c": 5.312, "beta": 109.93}, "sites": [["Ti", "4e", 0, 0.1083, 0.25], ["Si", "8f", 0.2017, 0.4164, 0.2499], ["O", "8f", 0.1166, 0.0697, 0.6332], ["O", "8f", 0.1397, 0.2422, 0.2226], ["O", "8f", 0.1419, 0.4931, 0.9574]], "relaxed_in": "r²SCAN", "starting_structure": "a calculated one from the Materials Project"}, "ground_state": {"method": "r²SCAN", "program": "dft", "energy_above_hull_meV_per_atom": 24, "magnetic_order": "none"}, "notes_on_the_results": {"notes": ["The zone's boundary is listed only where a wave doubles the cell. The softest mode there has 58% of its kinetic energy on O, 25% on Ti and 17% on Si. O moves furthest.", "The spectrum has no gap wider than 6 cm⁻¹."]}, "run_times": {"this_property": ["r²SCAN single point, 29 runs (18 atoms, 64 k-points): 15 to 29 s each on 4 vCPUs (AMD EPYC), summing to 10 min.", "r²SCAN single point, 96 runs (36 atoms, 32 k-points): 11 to 24 s each on 16 vCPUs (AMD EPYC), summing to 25 min.", "r²SCAN DFPT permittivity and Born charges with their ground state (18 atoms, 48 k-points, further k-points of its own for the field's response): 3 s on one H100 GPU.", "phonopy, phonon spectrum and thermal properties from given force constants (18 atoms): 7 s on 4 vCPUs (AMD EPYC).", "phonopy, phonon density of states from given force constants (18 atoms): 7 s on 4 vCPUs (Intel Xeon).", "phonopy, phonon dispersion from given force constants (18 atoms): 2 s on 4 vCPUs (AMD EPYC).", "Together these used 7.3 vCPU-hours and 3 s of an H100."]}}